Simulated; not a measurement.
{"formula": "SrCu5", "space_group": "P6/mmm", "property": "Bader charges", "method": {"name": "r²SCAN, with Bader's analysis of the density", "program": "our DFT code", "known_error": "In our tests on over 100 crystals, our DFT code's and VASP's mean charges of an element differed by 0.01 e in the median, and by about 0.3 e at most, in perchlorates, where our DFT code's match a calculation with all the electrons."}, "notes": ["A Bader charge is not an oxidation state: in a salt it's usually smaller, and in an alloy it also counts how the atoms share the space.", "Our own script averages the atoms' charges, and gives any maximum of the density on a bond between two like atoms of a non-metal or metalloid to those atoms.", "Electrons between the atoms, as in an electride, count as an atom's unless the density has a maximum there."], "values": {"mean_charges_e": {"Sr": 1.34, "Cu": -0.27}, "mean_basin_volumes_Å3": {"Sr": 17.5, "Cu": 15.3}}, "structure": {"cell": {"a": 5.231, "c": 3.968}, "sites": [["Sr", "1a", 0, 0, 0], ["Cu", "2c", "1/3", "2/3", 0], ["Cu", "3g", 0.5, 0, 0.5]], "relaxed_in": "r²SCAN", "starting_structure": "a measured one from the Crystallography Open Database"}, "ground_state": {"method": "r²SCAN", "program": "our DFT code", "energy_above_hull_meV_per_atom": 0, "magnetic_order": "none"}, "run_times": {"this_property": ["Our DFT code, r²SCAN single point with Bader charges (6 atoms, 1,300 k-points): 19 s on 4 vCPUs (Intel Xeon)."]}}